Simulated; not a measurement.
{"formula": "MgCu6Si2", "space_group": "P4/mmm", "property": "electric field gradients and quadrupole couplings", "method": {"name": "r²SCAN", "program": "dft", "known_error": "In our tests on 74 crystals, 83 quadrupole couplings of various elements lay typically 10% from the measured ones, and within 25% four times in five, though small ones can be far off."}, "notes": ["The gradients are for atoms at rest. Vzz is the tensor's principal value of largest size. A coupling is the size of eQVzz/h, for the isotope's tabulated quadrupole moment Q (Stone, IAEA, INDC(NDS)-0833, 2021). A site's number counts its element's sites in the structure's order."], "caution": "Some of these results are doubtful; see the notes after them.", "structure": {"cell": {"a": 3.966, "c": 7.694}, "sites": [["Mg", "1a", 0, 0, 0], ["Cu", "1b", 0, 0, 0.5], ["Cu", "1d", 0.5, 0.5, 0.5], ["Cu", "4i", 0, 0.5, 0.304], ["Si", "2h", 0.5, 0.5, 0.1493]], "relaxed_in": "r²SCAN", "starting_structure": "a calculated one from the Alexandria database"}, "values": {"sites": {"Mg": {"Vzz_1e21_V_per_m2": -0.32, "asymmetry": 0.0, "isotope": "25Mg", "quadrupole_coupling_size_MHz": 1.56, "highest_NQR_line_MHz": 0.468}, "Cu1": {"Vzz_1e21_V_per_m2": 2.33, "asymmetry": 0.0, "Vzz_axis": "along c", "isotope": "63Cu", "quadrupole_coupling_size_MHz": 12.4, "highest_NQR_line_MHz": 6.21}, "Cu2": {"Vzz_1e21_V_per_m2": 2.79, "asymmetry": 0.0, "Vzz_axis": "along c (towards a neighbouring Si)", "isotope": "63Cu", "quadrupole_coupling_size_MHz": 14.8, "highest_NQR_line_MHz": 7.42}, "Cu3": {"Vzz_1e21_V_per_m2": -1.15, "asymmetry": 0.41, "Vzz_axis": "at right angles to c", "isotope": "63Cu", "quadrupole_coupling_size_MHz": 6.14, "highest_NQR_line_MHz": 3.15}, "Si": {"Vzz_1e21_V_per_m2": 0.18, "asymmetry": 0.0}}}, "ground_state": {"method": "r²SCAN", "program": "dft", "energy_above_hull_meV_per_atom": 107, "magnetic_order": "none"}, "notes_on_the_results": {"notes": ["At Cu3, a coarser mesh of k-points changes the gradient by 7%.", "By Löwdin's projections, Cu1's d orbitals hold 9.83 electrons, and dxy + dx²−y² − (dxz + dyz)/2 − dz² is −0.02, with z along the axis of Vzz; Cu2's d orbitals hold 9.77 electrons, and dxy + dx²−y² − (dxz + dyz)/2 − dz² is +0.03, with z along the axis of Vzz; Cu3's d orbitals hold 9.75 electrons, and dxy + dx²−y² − (dxz + dyz)/2 − dz² is +0.05, with z along the axis of Vzz. These counts move charge from anions to cations, so they compare only between sites with like neighbours, and to about 0.03 electron. A positive imbalance makes Vzz more positive, but uneven p orbitals, which aren't counted, often outweigh it.", "At Mg and Si, a coarser mesh of k-points may change the gradient by up to a quarter, or by 0.04 × 10²¹ V/m² where it is small."]}, "run_times": {"this_property": ["r²SCAN single point with electric field gradients (9 atoms, 3,150 k-points): 18 s on 16 vCPUs (Intel Xeon).", "r²SCAN single point with electric field gradients (9 atoms, 1,536 k-points): 52 s on 4 vCPUs (Intel Xeon).", "r²SCAN single point (9 atoms, 810 k-points): 40 s on 4 vCPUs (Intel Xeon).", "Together these used 11 vCPU-minutes."]}}